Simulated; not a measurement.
{"formula": "Ta8Au", "space_group": "I4/mmm", "property": "Mössbauer parameters", "of": {"nucleus": "197Au"}, "method": {"name": "r²SCAN", "program": "dft", "known_error": "Those of linear gold(I) were 11 to 38% too small, and those of square-planar gold(III) up to 1.9 mm/s off, most of all where the measured one is near zero."}, "notes": ["Spin–orbit coupling is left out, which can move the gradients at and beside Ta and Au. In our tests it moved some heavy elements' by next to nothing, and Bi's in Bi₂Se₃ by over half.", "The line was fitted to shifts from −1.47 to +2.45 mm/s, so one outside that range may be further off."], "structure": {"cell": {"a": 9.666, "c": 3.445}, "sites": [["Ta", "8h", 0.3315, 0.3315, 0], ["Ta", "8i", 0.3322, 0, 0], ["Au", "2a", 0, 0, 0]], "relaxed_in": "r²SCAN", "starting_structure": "a calculated one from the Alexandria database"}, "values": {"sites": {"Au": {"isomer_shift_mm_per_s": null, "quadrupole_splitting_mm_per_s": 0.76, "Vzz_1e21_V_per_m2": 7.13, "asymmetry": 0, "Vzz_axis": "along c"}}}, "ground_state": {"method": "r²SCAN", "program": "dft", "energy_above_hull_meV_per_atom": 0, "magnetic_order": "none"}, "notes_on_the_results": {"notes": ["The parameters are for atoms at rest. Velocities are for the γ ray of 77.3 keV. The splitting has the sign of eQVzz, for the ground level's tabulated quadrupole moment Q of +547 mb (Stone, IAEA, INDC(NDS)-0833, 2021).", "At Au the isomer shift comes out as +4.73 mm/s.", "By Löwdin's projections in the DFT code, Au's d orbitals hold 9.40 electrons, and dxy + dx²−y² − (dxz + dyz)/2 − dz² is −0.05, with z along the axis of Vzz. These counts move charge from anions to cations, so they compare only between sites with like neighbours, and to about 0.03 electron. A positive imbalance makes Vzz more positive, but uneven p orbitals, which aren't counted, often outweigh it.", "The isomer shift is against a source in Pt, from the density at the nucleus by a straight line that is fitted to the measured shifts of 12 sites. It misses those by nearly a fifth of their range, so the shift isn't given as a value."]}, "run_times": {"this_property": ["r²SCAN single point with electric field gradients (9 atoms, 2,592 k-points): 2.6 min on 4 vCPUs (Intel Xeon).", "r²SCAN single point with electric field gradients on a coarser k-mesh as a check (9 atoms, 1,296 k-points): 84 s on 4 vCPUs (Intel Xeon).", "r²SCAN single point (9 atoms, 648 k-points): 18 s on 4 vCPUs (AMD EPYC).", "Together these used 17 vCPU-minutes."]}}